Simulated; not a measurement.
{"formula": "C11H11N3O2S", "space_group": "P-1", "property": "effective masses", "method": {"name": "r²SCAN+rVV10 without spin–orbit coupling or phonons, as the bare bands' conductivity masses, averaged over each edge's carriers at 300 K", "program": "The DFT code and BoltzTraP2 26.3.1", "known_error": "We have no test on crystals of molecules or on bands as narrow as its electrons', whose masses depend strongly on the functional, and whose real carriers often hop as small polarons."}, "notes": ["A carrier's mass is the harmonic mean over directions.", "The distance to the next band is the least at one k-point, among the states within 0.1 eV of the edge.", "Coordinates of k are in the reciprocal axes of the conventional cell.", "The remaining notes are on the crystal's structure and ground state.", "In a crystal of molecules, the gap in r²SCAN+rVV10 was typically 35 to 45% narrower than by G₀W₀ in our tests."], "structure": {"cell": {"a": 5.868, "b": 7.742, "c": 11.929, "alpha": 83.46, "beta": 89.91, "gamma": 90.66}, "sites": [["C", "2i", 0.0696, 0.2665, 0.3819], ["C", "2i", 0.0941, 0.419, 0.3102], ["C", "2i", 0.119, 0.7441, 0.5471], ["C", "2i", 0.221, 0.4701, 0.6177], ["C", "2i", 0.2679, 0.1595, 0.9101], ["C", "2i", 0.2961, 0.7185, 0.0491], ["C", "2i", 0.3286, 0.1952, 0.0178], ["C", "2i", 0.3511, 0.7579, 0.1562], ["C", "2i", 0.3864, 0.7026, 0.8452], ["C", "2i", 0.4287, 0.1835, 0.8241], ["C", "2i", 0.4539, 0.7423, 0.9605], ["H", "2i", 0.1875, 0.1603, 0.3812], ["H", "2i", 0.099, 0.1122, 0.8923], ["H", "2i", 0.1261, 0.6701, 0.0333], ["H", "2i", 0.1566, 0.8587, 0.4888], ["H", "2i", 0.2346, 0.4378, 0.2504], ["H", "2i", 0.2163, 0.7514, 0.8236], ["H", "2i", 0.2243, 0.7443, 0.2231], ["H", "2i", 0.2061, 0.1723, 0.0864], ["H", "2i", 0.3808, 0.5618, 0.8417], ["H", "2i", 0.5061, 0.3552, 0.5537], ["H", "2i", 0.5036, 0.7618, 0.7806], ["O", "2i", 0.1293, 0.0741, 0.687], ["O", "2i", 0.4597, 0.9489, 0.3596], ["N", "2i", 0.0502, 0.4488, 0.6916], ["N", "2i", 0.2644, 0.6133, 0.5457], ["N", "2i", 0.3716, 0.3365, 0.612], ["S", "2i", 0.3571, 0.1434, 0.6863]], "relaxed_in": "r²SCAN+rVV10", "starting_structure": "a measured one from the Crystallography Open Database"}, "values": {"electron_mass_mₑ": 4.6, "electron_masses_by_direction_mₑ": {"at 2° from a": 1.8, "at 3° from c": 15, "at 3° from the normal to the ac plane": 41}, "electron_density_of_states_mass_mₑ": 4.9, "effective_density_of_conduction_states_at_300_K_per_cm3": 2.7e+20, "conduction_bottom_at": "zone-boundary point k = (0.5, −0.5, 0)", "distance_to_the_next_conduction_band_eV": 0.41, "hole_mass_mₑ": 2.9, "hole_masses_by_direction_mₑ": {"at 12° from [101]": 1.1, "at 27° from [110]": 12, "at 19° from [1−10]": 12}, "hole_density_of_states_mass_mₑ": 4.7, "effective_density_of_valence_states_at_300_K_per_cm3": 2.6e+20, "valence_top_at": "zone-boundary point k = (0, 0.5, 0)", "distance_to_the_next_valence_band_eV": 0.24}, "ground_state": {"method": "r²SCAN+rVV10", "program": "dft", "energy_above_hull_meV_per_atom": 236, "magnetic_order": "none"}, "notes_on_the_results": {"notes": ["The remaining notes are on the crystal's structure and ground state.", "Its volume ends 7% smaller than in the measured structure from which it began. The calculation leaves out thermal and zero-point expansion."]}, "run_times": {"this_property": ["r²SCAN+rVV10 single point with band energies, 6 runs (56 atoms, 18 k-points): from 13 s (bands at 55 k-points) to 2.1 min (bands at 320 k-points) on 16 vCPUs, summing to 4.8 min.", "BoltzTraP2, band interpolation and Boltzmann transport (56 atoms, 4 bands, 687 irreducible k-points): 33 s on 4 vCPUs (AMD EPYC).", "Together these used 80 vCPU-minutes."]}}